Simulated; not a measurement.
{"formula": "ZnCl2", "space_group": "P4_2/nmc", "property": "Bader charges", "method": {"name": "r²SCAN+rVV10, with Bader's analysis of the density", "program": "our DFT code", "known_error": "In our tests on over 100 crystals, our DFT code's and VASP's mean charges of an element differed by 0.01 e in the median, and by about 0.3 e at most, in perchlorates, where our DFT code's match a calculation with all the electrons."}, "notes": ["A Bader charge is not an oxidation state: in a salt it's usually smaller, and in an alloy it also counts how the atoms share the space.", "Our own script averages the atoms' charges, and gives any maximum of the density on a bond between two like atoms of a non-metal or metalloid to those atoms.", "The remaining notes are on the crystal's structure and ground state.", "The gap of a halide in r²SCAN+rVV10 is typically 25 to 35% too narrow, by our tests."], "structure": {"origin_choice": 2, "cell": {"a": 3.661, "c": 10.553}, "sites": [["Zn", "2a", 0.75, 0.25, 0.75], ["Cl", "4d", 0.25, 0.25, 0.1222]], "relaxed_in": "r²SCAN+rVV10", "starting_structure": "a calculated one from the Materials Project"}, "values": {"mean_charges_e": {"Zn": 1.18, "Cl": -0.59}, "mean_basin_volumes_Å3": {"Zn": 12.4, "Cl": 29.2}}, "ground_state": {"method": "r²SCAN+rVV10", "program": "our DFT code", "energy_above_hull_meV_per_atom": 0, "magnetic_order": "none"}, "run_times": {"this_property": ["Our DFT code, r²SCAN+rVV10 single point with Bader charges (6 atoms, 256 k-points): 10 s on 4 vCPUs (AMD EPYC)."]}}